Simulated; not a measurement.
{"formula": "TaC", "space_group": "Fm-3m", "property": "formation and cohesive energy", "units": {"formation energy": "eV per atom", "cohesive energy": "eV per atom"}, "notes": ["The measured volume is a single paper's, mostly at room temperature, and other papers' can differ from it by 1 or 2%.", "These energies are for 0 K, without zero-point motion, and without spin–orbit coupling unless their method names it.", "The starting structure is a measured one from the Crystallography Open Database, with 2 atoms in the primitive cell.", "A method without structure_from relaxed the crystal itself. Its time sums all of its runs on this crystal, with any search of magnetic orders. A method with structure_from starts from that ground state, whose runs its time leaves out, and so does one with relaxed_again_from, which then relaxes the crystal by its own method. Runs on elements and free atoms, which many crystals share, are mostly left out too. Machines differ, so like runs' times can differ severalfold. K-points are counted before symmetry."], "calculated": {"learned potentials": [{"method": "MACE-MPA-0 (a learned potential that was trained on PBE), at its own relaxed structure and not DFT's", "program": "UPET 0.3.1; MACE 0.3.16; ASE 3.30", "values": {"formation energy": -0.567}, "vCPU_hours": 0.19, "longest_run": "The learned potentials MACE-MPA-0, PET-MAD, PET-OMat and PET-OMATPES, relaxation in each (33 atoms): 35 s on 4 vCPUs (AMD EPYC)", "time_is_shared_with": ["PET-MAD", "PET-OMATPES", "PET-OMat"]}, {"method": "PET-MAD (a learned potential that was trained on r²SCAN), at its own relaxed structure and not DFT's", "program": "UPET 0.3.1; MACE 0.3.16; ASE 3.30", "values": {"formation energy": -0.682}, "vCPU_hours": 0.19, "longest_run": "The learned potentials MACE-MPA-0, PET-MAD, PET-OMat and PET-OMATPES, relaxation in each (33 atoms): 35 s on 4 vCPUs (AMD EPYC)", "time_is_shared_with": ["PET-OMATPES", "PET-OMat", "MACE-MPA-0"]}, {"method": "PET-OMat (a learned potential that was trained on PBE), at its own relaxed structure and not DFT's", "program": "UPET 0.3.1; MACE 0.3.16; ASE 3.30", "values": {"formation energy": -0.586}, "vCPU_hours": 0.19, "longest_run": "The learned potentials MACE-MPA-0, PET-MAD, PET-OMat and PET-OMATPES, relaxation in each (33 atoms): 35 s on 4 vCPUs (AMD EPYC)", "time_is_shared_with": ["PET-MAD", "PET-OMATPES", "MACE-MPA-0"]}, {"method": "PET-OMATPES (a learned potential that was trained on r²SCAN), at its own relaxed structure and not DFT's", "program": "UPET 0.3.1; MACE 0.3.16; ASE 3.30", "values": {"formation energy": -0.676}, "vCPU_hours": 0.19, "longest_run": "The learned potentials MACE-MPA-0, PET-MAD, PET-OMat and PET-OMATPES, relaxation in each (33 atoms): 35 s on 4 vCPUs (AMD EPYC)", "time_is_shared_with": ["PET-MAD", "PET-OMat", "MACE-MPA-0"]}], "the local density approximation": [{"method": "LDA", "program": "our DFT code", "notes": ["Its PAW files were made for PBE, and in tests two programs' LDA formation energies typically differed by 0.01 eV per atom, and by 0.02 in oxides."], "values": {"formation energy": -0.689}, "volume_above_measured_percent": -2.7, "vCPU_hours": 0.018, "longest_run": "Our DFT code, LDA relaxation (2 atoms, 21×21×21 k-mesh, 4 steps): 5 s on 4 vCPUs (AMD EPYC)"}], "GGAs": [{"method": "BLYP", "program": "our DFT code", "values": {"formation energy": -0.513}, "volume_above_measured_percent": 4.8, "vCPU_hours": 0.019, "longest_run": "Our DFT code, BLYP relaxation (2 atoms, 16×16×16 k-mesh, 5 steps): 5 s on 4 vCPUs (AMD EPYC)"}, {"method": "PBE", "program": "VASP 6.6.1", "values": {"formation energy": -0.586}, "volume_above_measured_percent": 1.5}, {"method": "PBE", "program": "our DFT code", "values": {"formation energy": -0.594}, "volume_above_measured_percent": 1.5, "vCPU_hours": 0.013, "longest_run": "Our DFT code, PBE relaxation (2 atoms, 21×21×21 k-mesh, 4 steps): 4 s on 4 vCPUs (AMD EPYC)"}, {"method": "PBEsol", "program": "our DFT code", "values": {"formation energy": -0.676}, "volume_above_measured_percent": -1.0, "vCPU_hours": 0.019, "longest_run": "Our DFT code, PBEsol relaxation (2 atoms, 21×21×21 k-mesh, 4 steps): 6 s on 4 vCPUs (AMD EPYC)"}, {"method": "PBEsol", "program": "VASP 6.6.1", "values": {"formation energy": -0.669}, "volume_above_measured_percent": -0.9}, {"method": "revPBE", "program": "our DFT code", "values": {"formation energy": -0.563}, "volume_above_measured_percent": 2.4, "vCPU_hours": 0.018, "longest_run": "Our DFT code, revPBE relaxation (2 atoms, 21×21×21 k-mesh, 4 steps): 5 s on 4 vCPUs (AMD EPYC)"}, {"method": "RPBE", "program": "our DFT code", "values": {"formation energy": -0.553}, "volume_above_measured_percent": 2.8, "vCPU_hours": 0.018, "longest_run": "Our DFT code, RPBE relaxation (2 atoms, 21×21×21 k-mesh, 4 steps): 5 s on 4 vCPUs (AMD EPYC)"}], "GGAs with dispersion forces": [{"method": "BEEF-vdW", "program": "VASP 6.6.1", "values": {"formation energy": -0.573}, "volume_above_measured_percent": 1.4}, {"method": "optB86b-vdW", "program": "VASP 6.6.1", "values": {"formation energy": -0.678}, "volume_above_measured_percent": 0.5}, {"method": "optB88-vdW", "program": "VASP 6.6.1", "values": {"formation energy": -0.651}, "volume_above_measured_percent": 1.7}, {"method": "PBE+D3", "program": "our DFT code", "values": {"formation energy": -0.651}, "volume_above_measured_percent": -0.6, "vCPU_hours": 0.018, "longest_run": "Our DFT code, PBE+D3 relaxation (2 atoms, 16×16×16 k-mesh, 5 steps): 4 s on 4 vCPUs (Intel Xeon)"}, {"method": "rev-vdW-DF2", "program": "VASP 6.6.1", "values": {"formation energy": -0.668}, "volume_above_measured_percent": 0.6}, {"method": "revPBE+D3", "program": "our DFT code", "values": {"formation energy": -0.684}, "volume_above_measured_percent": -1.5, "vCPU_hours": 0.021, "longest_run": "Our DFT code, revPBE+D3 relaxation (2 atoms, 21×21×21 k-mesh, 4 steps): 5 s on 4 vCPUs (AMD EPYC)"}, {"method": "rVV10", "program": "VASP 6.6.1", "values": {"formation energy": -0.497}, "volume_above_measured_percent": 3.5}, {"method": "vdW-DF-cx", "program": "VASP 6.6.1", "values": {"formation energy": -0.706}, "volume_above_measured_percent": -0.3}, {"method": "vdW-DF2", "program": "VASP 6.6.1", "values": {"formation energy": -0.433}, "volume_above_measured_percent": 6.9}, {"method": "vdW-DF3-opt2", "program": "VASP 6.6.1", "values": {"formation energy": -0.674}, "volume_above_measured_percent": 0.3}, {"method": "BEEF-vdW, with its ensemble's spread", "program": "VASP 6.6.1", "relaxed_again_from": "r²SCAN", "uncertainty_of_the_calculation": {"formation energy": 0.2}, "values": {"formation energy": -0.573}}], "meta-GGAs": [{"method": "LAK", "program": "VASP 6.6.1", "values": {"formation energy": -0.609}, "volume_above_measured_percent": 2.1}, {"method": "MS2", "program": "VASP 6.6.1", "values": {"formation energy": -0.571}, "volume_above_measured_percent": -0.7}, {"method": "OFR2", "program": "VASP 6.6.1", "notes": ["In our tests this functional took one or more elements, which it isn't run on, to energies that seem too low by over 0.1 eV per atom. A compound could do the same."], "values": {"formation energy": -0.68}, "volume_above_measured_percent": 0.2}, {"method": "revTPSS", "program": "VASP 6.6.1", "notes": ["In our tests this functional took one or more elements, which it isn't run on, to energies that seem too low by over 0.1 eV per atom. A compound could do the same."], "values": {"formation energy": -0.701}, "volume_above_measured_percent": -0.4}, {"method": "r²SCAN", "program": "our DFT code", "values": {"formation energy": -0.688, "cohesive energy": 8.47}, "volume_above_measured_percent": 0.5, "vCPU_hours": 0.033, "longest_run": "Our DFT code, r²SCAN relaxation (2 atoms, 21×21×21 k-mesh, 4 steps): 7 s on 4 vCPUs (AMD EPYC)"}, {"method": "r²SCAN", "program": "VASP 6.6.1", "values": {"formation energy": -0.679, "cohesive energy": 8.43}, "volume_above_measured_percent": 0.5}, {"method": "r²SCAN", "program": "ABINIT 10.8.3", "values": {"formation energy": -0.667}, "volume_above_measured_percent": 0.7}, {"method": "r²SCAN+D3", "program": "our DFT code", "values": {"formation energy": -0.711}, "volume_above_measured_percent": -0.4, "vCPU_hours": 0.026, "longest_run": "Our DFT code, r²SCAN+D3 relaxation (2 atoms, 21×21×21 k-mesh, 4 steps): 7 s on 4 vCPUs (AMD EPYC)"}, {"method": "r²SCAN+D4", "program": "our DFT code", "values": {"formation energy": -0.705}, "volume_above_measured_percent": 0.1, "vCPU_hours": 0.022, "longest_run": "Our DFT code, r²SCAN+D4 relaxation (2 atoms, 21×21×21 k-mesh, 4 steps): 6 s on 4 vCPUs (AMD EPYC)"}, {"method": "r²SCAN+rVV10", "program": "our DFT code", "values": {"formation energy": -0.721, "cohesive energy": 8.75}, "volume_above_measured_percent": 0.0, "vCPU_hours": 0.032, "longest_run": "Our DFT code, r²SCAN+rVV10 relaxation (2 atoms, 21×21×21 k-mesh, 4 steps): 7 s on 4 vCPUs (AMD EPYC)"}, {"method": "r²SCAN-L", "program": "VASP 6.6.1", "notes": ["In our tests this functional took one or more elements, which it isn't run on, to energies that seem too low by over 0.1 eV per atom. A compound could do the same."], "values": {"formation energy": -0.613}, "volume_above_measured_percent": 1.5}, {"method": "SCAN", "program": "VASP 6.6.1", "values": {"formation energy": -0.584}, "volume_above_measured_percent": -0.7}, {"method": "r²SCAN+rVV10, corrected for spin–orbit coupling", "program": "our DFT code", "structure_from": "r²SCAN+rVV10", "spin_orbit_shift_from": {"formation energy": "r²SCAN+rVV10+SOC in our DFT code", "cohesive energy": "r²SCAN+rVV10+SOC in our DFT code"}, "values": {"formation energy": -0.712, "cohesive energy": 8.52}, "vCPU_hours": 0.011, "longest_run": "Our DFT code, r²SCAN+rVV10+SOC single point with density of states (2 atoms, 18×18×18 k-mesh): 10 s on 4 vCPUs (AMD EPYC)"}, {"method": "r²SCAN, corrected for spin–orbit coupling", "program": "our DFT code", "structure_from": "r²SCAN", "spin_orbit_shift_from": {"formation energy": "r²SCAN+SOC in our DFT code", "cohesive energy": "r²SCAN+SOC in our DFT code"}, "values": {"formation energy": -0.679, "cohesive energy": 8.24}, "vCPU_hours": 0.0089, "longest_run": "Our DFT code, r²SCAN+SOC single point with density of states (2 atoms, 18×18×18 k-mesh): 8 s on 4 vCPUs (AMD EPYC)"}], "hybrid functionals": [{"method": "B3LYP", "program": "our DFT code", "values": {"formation energy": -0.611}, "volume_above_measured_percent": 2.4, "vCPU_hours": 1.0, "longest_run": "Our DFT code, B3LYP single point (2 atoms, 2,000 k-points, spin-polarised): 74 s on 16 vCPUs (AMD EPYC)"}, {"method": "HSE06", "program": "our DFT code", "values": {"formation energy": -0.714}, "volume_above_measured_percent": -0.4, "vCPU_hours": 1.3, "longest_run": "Our DFT code, HSE06 relaxation (2 atoms, 2,000 k-points, 4 steps): 2.4 min on 16 vCPUs (AMD EPYC)"}, {"method": "HSE06", "program": "VASP 6.6.1", "values": {"formation energy": -0.697}, "volume_above_measured_percent": -0.8}, {"method": "HSE06+D3", "program": "our DFT code", "values": {"formation energy": -0.771}, "volume_above_measured_percent": -3.0, "vCPU_hours": 1.2, "longest_run": "Our DFT code, HSE06+D3 relaxation (2 atoms, 2,000 k-points, 5 steps): 2.8 min on 16 vCPUs (AMD EPYC)"}, {"method": "HSEsol", "program": "our DFT code", "values": {"formation energy": -0.76}, "volume_above_measured_percent": -1.8, "vCPU_hours": 0.62, "longest_run": "Our DFT code, HSEsol relaxation (2 atoms, 2,000 k-points, 5 steps): 59 s on 16 vCPUs (AMD EPYC)"}, {"method": "PBE0", "program": "our DFT code", "values": {"formation energy": -0.715}, "volume_above_measured_percent": -0.4, "vCPU_hours": 0.67, "longest_run": "Our DFT code, PBE0 relaxation (2 atoms, 2,000 k-points, 4 steps): 48 s on 16 vCPUs (AMD EPYC)"}, {"method": "r²SCAN0", "program": "our DFT code", "values": {"formation energy": -0.752}, "volume_above_measured_percent": -0.8, "vCPU_hours": 0.84, "longest_run": "Our DFT code, r²SCAN0 relaxation (2 atoms, 2,000 k-points, 4 steps): 82 s on 16 vCPUs (Intel Xeon)"}, {"method": "r²SCANh", "program": "our DFT code", "values": {"formation energy": -0.714}, "volume_above_measured_percent": 0.0, "vCPU_hours": 0.55, "longest_run": "Our DFT code, r²SCANh relaxation (2 atoms, 2,000 k-points, 4 steps): 45 s on 16 vCPUs (AMD EPYC)"}, {"method": "HSE06, corrected for spin–orbit coupling", "program": "our DFT code", "structure_from": "HSE06", "spin_orbit_shift_from": {"formation energy": "r²SCAN+SOC in our DFT code"}, "values": {"formation energy": -0.706}, "vCPU_hours": 0.01, "longest_run": "Our DFT code, r²SCAN+SOC single point with density of states (2 atoms, 18×18×18 k-mesh): 9 s on 4 vCPUs (AMD EPYC)"}], "the RPA": [{"method": "RPA", "program": "VASP 6.6.1", "structure_from": "r²SCAN", "uncertainty_of_the_calculation": {"formation energy": 0.03, "cohesive energy": 0.14}, "notes": ["The RPA's orbitals, r²SCAN's and not PBEsol's, were chosen here partly because they matched measured energies and volumes slightly better, in tests that may have included this crystal."], "values": {"formation energy": -0.73, "cohesive energy": 8.31}}]}, "without_a_value": [{"methods": ["AM05 in VASP"], "why": "It ran, and gave no value of this that we count. Its report says: Elemental C couldn't be calculated in AM05, so there is no formation energy."}, {"methods": ["AFQMC on cohesion, on r²SCAN in our DFT code"], "why": "Our set-up doesn't run it: AFQMC isn't set up for Ta, for want of an atomic dataset with which its Hartree–Fock and RPA parts are known to be sound."}, {"methods": ["diffusion Monte Carlo on cohesion, on r²SCAN in our DFT code"], "why": "Our set-up doesn't run it: As it's set up here, diffusion Monte Carlo takes only an insulator without moments, and this crystal isn't one."}]}